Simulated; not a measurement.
{"formula": "Ca3Tb2PuN6", "space_group": "C2/m", "property": "magnetic ground state among collinear orders", "method": {"name": "r²SCAN", "program": "Our DFT code, and our DFT code for spin–orbit coupling", "known_error": "On compounds of Ce, Yb and the actinides in our tests, it told rightly whether a magnet has a net moment or is an antiferromagnet in 29 of 41, and gave moments to 30 of 43 that have no magnetic order."}, "notes": ["The moments are spins alone, and a site's is that within a sphere whose radius is about 0.4 of its atom's shortest bond.", "A label such as N1 counts that element's sites, in the structure's order.", "The values with spin–orbit coupling rest on a further run, with no atom moved and the spins started along c. All the others leave it out. A small change in an actinide's spin doesn't show that the coupling matters little.", "Tb is calculated as trivalent, with its 4f electrons held in the core, so their moment and levels are left out. Its PAW file is pslibrary's, regenerated with an added f projector that was set by agreement with VASP.", "A partly filled 5f shell has several states in r²SCAN, and a calculation can end in one that is up to 0.1 eV per atom above the lowest, with another gap and another ranking of the magnetic orders.", "The moments on plutonium are the spins alone, without the orbital moment, which opposes the spin and is usually as large or larger. The real moments on plutonium, and their order, may be quite different, or they may vanish.", "r²SCAN puts the filled 5f levels of plutonium too high and the empty ones too low, so the real gap may be much wider than r²SCAN's."], "caution": "Some of these results are doubtful; see the notes after them.", "structure": {"cell": {"a": 6.003, "b": 10.393, "c": 6.012, "beta": 109.36}, "sites": [["Ca", "2a", 0, 0, 0], ["Ca", "4g", 0, 0.3338, 0], ["Tb", "4h", 0, 0.1676, 0.5], ["Pu", "2d", 0, 0.5, 0.5], ["N", "4i", 0.2679, 0, 0.7129], ["N", "8j", 0.2304, 0.3457, 0.7236]], "relaxed_in": "r²SCAN", "starting_structure": "a calculated one from the Alexandria database"}, "values": {"magnetic_order_without_4f_moments": "ferromagnetic", "kind_of_order_is_decided_in_this_method": true, "net_moment_without_4f_moments_μB_per_formula_unit": 2.0, "magnetisation_without_4f_moments_T": 0.13, "site_moments_without_4f_moments_μB": {"Pu": 2.39, "N1": -0.13, "N2": -0.11}, "with_spin_orbit": {"sizes_of_spin_moments_without_4f_moments_μB": {"Pu": 2.15}, "net_spin_moment_without_4f_moments_μB_per_formula_unit": 1.9}, "without_it_on_the_same_k_points": {"sizes_of_spin_moments_without_4f_moments_μB": {"Pu": 2.37}, "net_spin_moment_without_4f_moments_μB_per_formula_unit": 2.0}, "list_of_orders": [{"order": "parallel spins", "energy_meV_per_magnetic_atom": 0}, {"order": "spins opposed in 1/4 of the Pu–Pu pairs at 6.00 Å and half at 6.95 Å", "energy_meV_per_magnetic_atom": 2.6}, {"order": "spins opposed in half of the Pu–Pu pairs at 6.00 Å and all at 6.95 Å", "energy_meV_per_magnetic_atom": 5.3}, {"order": "spins opposed in 3/4 of the Pu–Pu pairs at 6.00 Å and none at 6.95 Å", "energy_meV_per_magnetic_atom": 6.0}]}, "ground_state": {"method": "r²SCAN", "program": "Our DFT code, and our DFT code for spin–orbit coupling", "energy_above_hull_meV_per_atom": 4}, "notes_on_the_results": {"notes": ["The earlier builds can't add it with PAW files that hold 4f electrons in the core. The runs started from the ground state's moments, but not from its filling of the f orbitals, and may have ended in another. The two runs' gaps are 0.38 eV with the coupling and 0.36 eV without it, and the gap that is given adds that change to the ground state's own. The run with the coupling was started afresh, and also from the state without it. The starts ended within 0.1 meV per atom of each other, and the first is given. The spins' common axis was held where it started, and another may be lower in energy.", "By their coarse meshes of k-points, the list's energies can be several meV off.", "This is the lowest state found from eight collinear starts. The list's distances and energies, per Pu, are from rougher runs with fewer k-points, on the structure relaxed from parallel spins. With the two compared states relaxed and with the full k-points, the best other state (spins opposed in 1/4 of the pairs at 6.00 Å and all at 6.95 Å) lies 2.1 meV per Pu higher. The list leaves out further states, from +8.4 up."]}}